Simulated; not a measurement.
{"formula": "PdGeTe", "space_group": "Pca2_1", "property": "Bader charges", "method": {"name": "r²SCAN, with Bader's analysis of the density", "program": "our DFT code", "known_error": "In our tests on over 100 crystals, our DFT code's and VASP's mean charges of an element differed by 0.01 e in the median, and by about 0.3 e at most, in perchlorates, where our DFT code's match a calculation with all the electrons."}, "notes": ["A Bader charge is not an oxidation state: in a salt it's usually smaller, and in an alloy it also counts how the atoms share the space.", "Our own script averages the atoms' charges, and gives any maximum of the density on a bond between two like atoms of a non-metal or metalloid to those atoms.", "Electrons between the atoms, as in an electride, count as an atom's unless the density has a maximum there.", "The values leave out spin–orbit coupling."], "caution": "The crystal's structure or ground state is in some doubt; see the notes after the results.", "values": {"mean_charges_e": {"Pd": -0.35, "Ge": 0.44, "Te": -0.09}, "mean_basin_volumes_Å3": {"Pd": 19.0, "Ge": 17.9, "Te": 26.6}}, "structure": {"cell": {"a": 6.318, "b": 6.366, "c": 6.313}, "sites": [["Pd", "4a", 0.0156, 0.2301, 0], ["Ge", "4a", 0.1242, 0.1185, 0.3694], ["Te", "4a", 0.1221, 0.6382, 0.1161]], "relaxed_in": "r²SCAN", "starting_structure": "a calculated one, made by putting other elements into a structure from the Materials Project or the Crystallography Open Database and relaxing it with the learned potential PET-OMat"}, "ground_state": {"method": "r²SCAN", "program": "our DFT code", "energy_above_hull_meV_per_atom": 25, "magnetic_order": "none"}, "notes_on_the_results": {"notes": ["The remaining notes are on the crystal's structure and ground state.", "The crystal lies 25 meV per atom above another structure of this formula, one built by analogy in space group Pbca."]}, "run_times": {"this_property": ["Our DFT code, r²SCAN single point with Bader charges (12 atoms, 360 k-points): 21 s on 16 vCPUs (AMD EPYC)."]}}